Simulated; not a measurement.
{"formula": "Cs2NpBr4Cl2", "space_group": "C2/m", "property": "relaxed structure and formation energy", "method": {"name": "r²SCAN+rVV10", "program": "dft", "known_error": "On compounds of Pa to Cm in our tests, with or without rVV10, it missed over 50 measured formation enthalpies by 0.07 to 0.08 eV per atom and 147 volumes by 2.2% on average."}, "notes": ["A learned potential took the relaxation's first steps, and DFT finished it. No distortion of lower symmetry was looked for, except any that an order of spins or orbitals brings, so the crystal may be unstable against one.", "The values with spin–orbit coupling rest on a further run, with no atom moved and the spins started along c. All the others leave it out. With Pa to Cm we haven't tested the coupling's effect on the formation energy against measurement, and it can differ much between functionals and between programs.", "The hull is built from a list of measured and predicted phases of these elements, in the same method. Most of those were relaxed by a learned potential and then loosely by DFT, which in a few left the potential's cell as it was.", "In our tests the cohesive energies of Th to Cm missed by up to 1 eV per atom.", "The formation energy is relative to bcc Cs, α-Np, solid Br₂ and Cl₂ molecules.", "Our list of phases has no other structure of this formula, so none was compared.", "A partly filled 5f shell has several states in r²SCAN, and a calculation can end in one that is up to 0.1 eV per atom above the lowest, with another gap and another ranking of the magnetic orders.", "The moments on neptunium are the spins alone, without the orbital moment, which opposes the spin and is usually as large or larger. The real moments on neptunium, and their order, may be quite different, or they may vanish.", "Neptunium has no stable isotope, so this crystal is radioactive.", "Its gap is called direct or indirect in the zone of the magnetic cell, which is twice as large as the crystal's primitive cell and folds its bands. r²SCAN puts the filled 5f levels of neptunium too high and the empty ones too low, so the real gap may be much wider than r²SCAN's, as it was by 1.5 to 2 eV in our tests of three dioxides.", "With spin–orbit coupling a gap in r²SCAN+rVV10 is usually too narrow, so it needn't be nearer the real one than the gap without.", "r²SCAN+rVV10 can choose the wrong magnetic order, or give one to a crystal that really has none."], "caution": "Some of these results are doubtful; see the notes after them.", "values": {"formation_energy_eV_per_atom": -2.086, "energy_above_hull_meV_per_atom": 7, "cohesive_energy_eV_per_atom": 3.75, "band_gap_eV": 1.74, "gap_is_direct": true, "least_direct_gap_eV": 1.74, "density_g_per_cm3": 4.72, "volume_Å3_per_atom": 34.89, "magnetic_order": "antiferromagnetic", "kind_of_order_is_decided_in_this_method": false, "net_moment_μB_per_formula_unit": 0.0, "formation_energy_with_spin_orbit_eV_per_atom": -2.082, "band_gap_with_spin_orbit_eV": 1.57, "dimensions_of_bonding": 3, "is_polar": false, "nearest_neighbours_Å": {"Np–Cl": 2.59, "Np–Br": 2.76, "Cs–Cl": 3.72}, "neighbours": {"Cs": "4 Cl (1 at 3.72, 2 at 3.87 and 1 at 3.88 Å) and 8 Br at 3.75 to 3.86 Å [CsCl₄Br₈ anticuboctahedron]", "Np": "2 Cl at 2.59 Å and 4 Br at 2.76 Å [NpCl₂Br₄ octahedron]", "Br": "1 Np at 2.76 Å and 4 Cs at 3.75 to 3.86 Å", "Cl": "1 Np at 2.59 Å and 4 Cs (1 at 3.72, 2 at 3.87 and 1 at 3.88 Å)"}, "lowest_mixture_of_other_formulas": [{"formula": "Cs2NpBr6", "space_group": "Fm-3m", "share_of_atoms": 0.667, "formation_energy_eV_per_atom": -1.94, "structure_is_from": "the Materials Project"}, {"formula": "Cs2NpCl6", "space_group": "P-3m1", "share_of_atoms": 0.333, "formation_energy_eV_per_atom": -2.399, "structure_is_by_analogy": true}], "energy_above_that_mixture_meV_per_atom": 7}, "structure": {"cell": {"a": 13.095, "b": 7.733, "c": 6.204, "beta": 91.66}, "sites": [["Cs", "4i", 0.3314, 0, 0.7387], ["Np", "2a", 0, 0, 0], ["Br", "8j", 0.0884, 0.2562, 0.7572], ["Cl", "4i", 0.164, 0, 0.2443]], "relaxed_in": "r²SCAN+rVV10", "before_relaxation": {"source": "a calculated one from the Alexandria database", "space_group": "C2/m", "cell": {"a": 13.471, "b": 7.969, "c": 6.559, "beta": 93.09}, "sites": [["Cs", "4i", 0.3321, 0, 0.7346], ["Np", "2a", 0, 0, 0], ["Br", "8j", 0.0878, 0.2508, 0.7744], ["Cl", "4i", 0.158, 0, 0.2452]]}}, "notes_on_the_results": {"notes": ["The magnetic order is undecided, since the lowest states are too close to rank with confidence.", "The gap depends on the order: in r²SCAN+rVV10 and on the same k-points, another state, with a net moment of 3.0 μB per formula unit, has a gap that is 0.18 eV narrower."]}, "run_times": {"relaxation_and_ground_state": ["The learned potential PET-OMat, first guess at the structure, which DFT may not use (9 atoms): 13 s on 4 vCPUs (AMD EPYC).", "r²SCAN+rVV10 single point, 8 runs: from 32 s (9 atoms, 24 k-points, light settings) to 83 s (9 atoms, 30 k-points, spin-polarised) on 4 vCPUs (Intel Xeon), summing to 7.5 min.", "r²SCAN+rVV10 single point, 8 runs (spin-polarised): from 18 s (18 atoms, 15 k-points, light settings) to 3.1 min (18 atoms, 72 k-points) on 16 vCPUs, summing to 6.8 min.", "r²SCAN+rVV10 relaxation (9 atoms, 30 k-points, spin-polarised, 10 steps): 2.2 min on 16 vCPUs (Intel Xeon).", "r²SCAN+rVV10 single point with band energies, 3 runs (18 atoms, spin-polarised): from 66 s (72 k-points, bands at 93 k-points) to 2.1 min (72 k-points, bands at 44 k-points) on 16 vCPUs, summing to 4.6 min.", "r²SCAN+rVV10+SOC single point with band energies, 2 runs (18 atoms, 12 k-points): 1.9 min (bands at 11 k-points) and 20 min (with a search for the band edges over many further k-points) on 16 vCPUs (AMD EPYC).", "Together these used 9.9 vCPU-hours."]}}